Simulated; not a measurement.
{"material": "amorphous SiO₂/largely crystalline HfO₂ with an oxide layer of 50% Pm and 50% Sm, at 10.9×10¹⁴ cations/cm²", "family": "thinner and thicker dipole layers between amorphous silica and largely crystalline hafnia", "design": {"dopant": "Pm", "codopant": "Sm", "share": 50, "cations": 12}, "added_cations_1e14_per_cm2": {"Pm": 5.44, "Sm": 5.44}, "method": "Learned potentials made this structure. NEP89 quenched the two films, and PET-MAD relaxed them, and then, with every mass set to 25 u, melted the middle of the stack at 5000 K, held it at 3200 K for 4.5 ps, cooled it to 1400 K in 9 ps and then to 100 K, and relaxed it. r²SCAN in our DFT code at 500 eV (PAW, Γ point, dipole correction) then relaxed it for up to 12 steps, towards 0.12 eV/Å. Atoms tagged 0 stayed where the potentials put them, and those tagged 2 moved as one body. The undoped stacks' and crystalline oxides' values were calculated beforehand in our DFT code, with the same PAW files. A threshold shift is the vacuum step of a blank, which is the same stack with a layer of HfO₂, less this stack's. The learned potential is poor for open 4f shells, so it melted La in place of Pm, and only the DFT relaxation tells the two apart. There Pm is trivalent, with its 4f electrons held in the core, so their levels are left out of the gap. The learned potential is poor for open 4f shells, so it melted Y in place of Sm, and only the DFT relaxation tells the two apart. There Sm is trivalent, with its 4f electrons held in the core, so their levels are left out of the gap. The blank's layer has as many cations as this one. What HSE06 adds to the blank is taken from a blank with eight. No cell was tested for whether bonds still join the silica to the hafnia.", "check_against_measurements": "At this dose the method failed its check. With La, Al and Y, mean shifts from the blank were 0.37 V off, where predicting no shift gives 0.29, though the three came out in the measured order. From the stack with no layer, which wasn't the check's zero, they were 0.20 V off. The measured values were interpolated or scaled from other doses, and the other elements and quantities are unchecked at this one. No measured shift was compared for Pm. No measured shift was compared for Sm.", "limits": "There is no silicon channel, gate metal or fixed charge, and the layer was put at the interface by hand. The potentials have no explicit long-range electrostatics. PET-MAD's energies favour large dipoles more than r²SCAN's do, so it probably exaggerates differences between layers. The slab's free faces can set its gap. The melt's height is fixed by an assumed volume for each oxide, which the added thickness mostly repeats.", "note": "This is one small glass. Its step scatters from glass to glass by 0.6 to 1.2 V, depending on the layer, so only the mean of many is a prediction. A state's shares are as our DFT code divides it among the atoms, and another division would give other shares.", "caution": "Some of these results are doubtful; see the notes after them.", "zero_of_the_shifts": "The blank only adds HfO₂ to HfO₂, which should shift nothing, yet its vacuum step lies 0.41 ± 0.05 V from that of the stack with no layer, for an unknown cause. So the zero of these shifts is unsure by about that much, and those from the blank were mostly more negative than the measured ones.", "threshold_shift_of_all_cells_V": {"mean": -0.766, "standard_error": 0.071, "cells": 128, "mean_from_the_stack_with_no_layer": -0.356}, "r2SCAN": {"vacuum_step_hafnia_less_silica_eV": -0.54, "slab_gap_eV": 3.986, "highest_filled_state_shares": {"Si": 0.01, "O": 0.94, "Hf": 0.01, "Pm": 0.02, "Sm": 0.02}, "lowest_empty_state_shares": {"Si": 0.07, "O": 0.61, "Hf": 0.01, "Pm": 0.07, "Sm": 0.24}, "threshold_shift_V": -1.043, "largest_force_left_eV_per_angstrom": 0.617, "dopants": {"Pm": {"effective_coordination_number": 4.95, "oxygen_bond_angstrom": 2.369, "share_of_its_oxygens_on_Si": 0.46, "share_of_its_oxygens_on_Hf": 0.42}, "Sm": {"effective_coordination_number": 5.21, "oxygen_bond_angstrom": 2.339, "share_of_its_oxygens_on_Si": 0.5, "share_of_its_oxygens_on_Hf": 0.29}}, "Si_O_Si_bridges": 40, "oxygens_on_one_Si": 16, "O_O_bonds": 0}, "structure_from_the_learned_potentials": {"cell_angstrom": [10.5, 10.5, 31.0], "elements": "Si Si O O O O O Si O O Si O O O Si O O O Si O O Si Si O O O O Si O O O O Si O Si O Si O Si O O O O O Si O Si Si Si O O Si Si O O O O O O Si O O O O O Si O Si Si O Si O O O O Hf O Hf Hf Hf O O O O O O Hf Hf Hf O O O Hf Hf Hf O O O O O Hf O O O O Hf Hf O O Hf O Hf O O O Hf Hf O O O Hf Hf O O Hf O Hf Hf O Hf O Hf O O O O O O O O O O O O Pm O Pm O O Sm O Sm Pm O O O O Sm Pm O Pm O O O O O Sm O Sm Sm O Pm O O", "tags": "000111010100000011001001000110110001111011011111100000000101101100010110222122122112112112122112112122221111222212121212121111222122111111112222111111111111111111111111111111", "positions_angstrom": [[7.484, 8.54, 6.315], [7.099, 0.85, 6.304], [1.597, 6.34, 5.973], [5.737, 0.697, 12.203], [8.118, 5.307, 11.767], [8.776, 8.91, 11.374], [4.735, 9.194, 8.982], [4.376, 0.424, 13.122], [6.748, 2.186, 5.437], [9.883, 1.21, 11.298], [2.865, 2.581, 6.44], [6.34, 3.605, 7.548], [8.898, 7.745, 6.362], [1.711, 3.65, 6.003], [1.023, 4.974, 6.614], [5.766, 0.5, 7.204], [2.175, 7.763, 12.707], [10.297, 6.657, 12.66], [5.43, 6.338, 6.079], [4.28, 2.982, 5.8], [6.96, 2.75, 11.1], [6.027, 9.98, 8.454], [9.657, 0.68, 8.134], [0.312, 3.83, 10.546], [5.428, 6.012, 7.694], [2.886, 7.628, 7.93], [1.308, 4.886, 8.217], [3.817, 5.646, 16.388], [0.718, 9.589, 11.513], [9.919, 5.189, 6.423], [6.563, 0.418, 9.704], [2.038, 5.112, 13.025], [6.574, 5.019, 8.331], [10.076, 2.051, 8.928], [5.82, 3.424, 6.007], [4.507, 2.016, 10.272], [5.977, 1.497, 10.772], [3.488, 6.875, 15.339], [2.205, 9.079, 11.742], [6.456, 7.503, 5.649], [2.902, 4.11, 10.158], [1.251, 6.182, 10.674], [7.07, 8.876, 7.863], [3.223, 10.181, 12.29], [6.81, 4.404, 11.384], [6.358, 4.948, 9.903], [1.356, 6.37, 12.364], [0.059, 0.699, 15.241], [9.784, 10.085, 10.938], [3.097, 2.569, 8.04], [2.08, 8.963, 5.844], [1.762, 10.338, 6.674], [2.645, 7.499, 6.325], [8.332, 1.097, 7.324], [2.472, 10.2, 8.118], [7.482, 9.965, 5.504], [10.321, 6.966, 8.373], [3.864, 1.884, 13.63], [4.007, 6.961, 5.636], [1.449, 4.796, 9.812], [9.928, 9.846, 16.063], [2.395, 1.121, 5.919], [9.642, 10.046, 9.293], [1.852, 1.747, 10.291], [0.201, 0.15, 7.004], [9.241, 6.435, 7.252], [7.943, 5.784, 7.943], [0.269, 2.204, 10.357], [3.154, 8.936, 8.852], [2.692, 8.572, 10.314], [3.122, 2.559, 9.647], [5.884, 4.93, 5.351], [5.628, 4.171, 23.632], [5.631, 7.672, 23.626], [8.156, 0.678, 23.827], [0.598, 7.825, 21.48], [8.153, 7.676, 23.824], [4.372, 0.672, 25.21], [5.498, 0.465, 21.446], [9.622, 4.174, 25.222], [2.902, 7.668, 23.817], [1.768, 7.664, 19.918], [4.163, 5.897, 21.487], [0.381, 0.684, 23.628], [6.581, 1.754, 15.865], [1.648, 2.537, 22.004], [4.373, 4.17, 25.215], [8.11, 2.602, 20.35], [3.222, 9.247, 19.117], [5.662, 2.424, 25.59], [7.228, 0.637, 20.255], [0.378, 4.172, 23.639], [9.622, 7.675, 25.211], [7.926, 5.921, 20.122], [0.519, 4.107, 21.368], [3.222, 2.418, 25.644], [5.028, 2.316, 17.882], [10.006, 9.748, 21.06], [0.414, 9.426, 25.573], [8.607, 9.636, 18.561], [1.79, 9.422, 24.105], [0.38, 7.67, 23.628], [2.906, 0.675, 23.819], [3.223, 9.42, 25.631], [1.485, 9.348, 17.979], [0.899, 0.683, 21.532], [5.323, 4.14, 21.431], [9.576, 0.87, 13.997], [8.472, 5.93, 25.643], [9.625, 0.676, 25.213], [5.633, 0.682, 23.63], [1.786, 2.422, 24.118], [1.36, 5.9, 21.928], [5.661, 9.423, 25.577], [2.17, 0.546, 19.993], [7.038, 5.924, 24.115], [3.628, 2.14, 19.318], [8.153, 4.175, 23.836], [6.89, 2.562, 21.987], [3.223, 5.925, 25.641], [5.318, 7.584, 21.377], [7.04, 9.426, 24.114], [9.264, 7.321, 20.799], [6.694, 4.201, 19.847], [8.201, 9.182, 20.446], [4.459, 2.202, 21.31], [4.371, 7.669, 25.205], [1.786, 5.919, 24.118], [8.475, 9.425, 25.642], [2.88, 5.894, 19.705], [0.412, 5.926, 25.589], [7.038, 2.426, 24.12], [6.83, 7.678, 19.937], [1.136, 4.661, 19.576], [6.859, 9.336, 22.013], [4.227, 7.492, 19.467], [4.328, 9.331, 21.395], [10.06, 1.978, 20.541], [3.915, 4.108, 19.781], [1.724, 9.396, 22.09], [8.474, 2.424, 25.649], [5.662, 5.923, 25.582], [0.414, 2.422, 25.592], [2.902, 4.171, 23.833], [6.743, 3.925, 16.996], [7.466, 7.482, 15.023], [1.683, 8.44, 15.914], [3.927, 9.348, 17.141], [1.639, 0.239, 15.084], [3.838, 4.073, 13.414], [8.576, 5.934, 18.198], [6.639, 0.63, 17.973], [0.18, 0.728, 18.247], [4.882, 10.031, 14.375], [5.357, 5.986, 16.835], [2.316, 1.992, 17.819], [2.702, 5.746, 17.59], [5.358, 8.14, 15.824], [3.649, 1.398, 16.067], [3.845, 4.184, 15.606], [7.454, 0.303, 14.456], [8.626, 4.515, 15.666], [6.892, 9.544, 16.509], [4.733, 0.289, 19.382], [9.091, 4.392, 20.925], [10.485, 1.949, 16.287], [8.656, 8.15, 16.86], [8.111, 2.379, 18.35], [9.409, 6.934, 10.536], [8.722, 6.019, 14.14], [10.3, 6.802, 15.941], [10.386, 4.8, 17.143], [6.726, 5.884, 21.909], [5.677, 4.582, 12.508]]}, "structure_after_r2SCAN": {"cell_angstrom": [10.5, 10.5, 31.0], "elements": "Si Si O O O O O Si O O Si O O O Si O O O Si O O Si Si O O O O Si O O O O Si O Si O Si O Si O O O O O Si O Si Si Si O O Si Si O O O O O O Si O O O O O Si O Si Si O Si O O O O Hf O Hf Hf Hf O O O O O O Hf Hf Hf O O O Hf Hf Hf O O O O O Hf O O O O Hf Hf O O Hf O Hf O O O Hf Hf O O O Hf Hf O O Hf O Hf Hf O Hf O Hf O O O O O O O O O O O O Pm O Pm O O Sm O Sm Pm O O O O Sm Pm O Pm O O O O O Sm O Sm Sm O Pm O O", "tags": "000111010100000011001001000110110001111011011111100000000101101100010110222122122112112112122112112122221111222212121212121111222122111111112222111111111111111111111111111111", "positions_angstrom": [[7.484, 8.54, 6.315], [7.099, 0.85, 6.304], [1.597, 6.34, 5.973], [5.787, 0.669, 12.143], [8.239, 5.153, 11.64], [8.64, 9.141, 11.46], [4.735, 9.194, 8.982], [4.391, 0.373, 13.039], [6.748, 2.186, 5.437], [9.955, 1.29, 11.341], [2.865, 2.581, 6.44], [6.34, 3.605, 7.548], [8.898, 7.745, 6.362], [1.711, 3.65, 6.003], [1.023, 4.974, 6.614], [5.766, 0.5, 7.204], [2.238, 7.721, 12.675], [10.277, 6.828, 12.509], [5.43, 6.338, 6.079], [4.28, 2.982, 5.8], [7.014, 2.715, 11.016], [6.027, 9.98, 8.454], [9.657, 0.68, 8.134], [0.351, 3.846, 10.53], [5.428, 6.012, 7.694], [2.886, 7.628, 7.93], [1.308, 4.886, 8.217], [3.953, 5.155, 16.227], [0.702, 9.534, 11.495], [9.919, 5.189, 6.423], [6.592, 0.407, 9.673], [1.764, 5.062, 12.961], [6.574, 5.019, 8.331], [10.076, 2.051, 8.928], [5.82, 3.424, 6.007], [4.547, 2.021, 10.225], [6.0, 1.484, 10.731], [3.77, 6.283, 14.985], [2.217, 9.077, 11.715], [6.456, 7.503, 5.649], [2.933, 4.123, 10.157], [1.298, 6.22, 10.597], [7.07, 8.876, 7.863], [3.345, 10.143, 12.056], [6.861, 4.352, 11.33], [6.341, 4.951, 9.893], [1.308, 6.405, 12.256], [0.402, 0.016, 14.902], [9.782, 10.172, 11.015], [3.097, 2.569, 8.04], [2.08, 8.963, 5.844], [1.762, 10.338, 6.674], [2.645, 7.499, 6.325], [8.332, 1.097, 7.324], [2.472, 10.2, 8.118], [7.482, 9.965, 5.504], [10.321, 6.966, 8.373], [3.834, 1.837, 13.46], [4.007, 6.961, 5.636], [1.474, 4.812, 9.801], [10.539, 9.199, 15.924], [2.395, 1.121, 5.919], [9.65, 10.086, 9.344], [1.883, 1.756, 10.267], [0.201, 0.15, 7.004], [9.241, 6.435, 7.252], [7.943, 5.784, 7.943], [0.309, 2.231, 10.334], [3.154, 8.936, 8.852], [2.629, 8.523, 10.272], [3.154, 2.569, 9.642], [5.884, 4.93, 5.351], [6.019, 3.694, 23.257], [6.022, 7.194, 23.25], [8.547, 0.2, 23.451], [0.963, 7.392, 21.08], [8.544, 7.198, 23.448], [4.763, 0.194, 24.834], [5.918, 0.072, 21.092], [10.012, 3.696, 24.846], [3.293, 7.191, 23.441], [2.104, 7.308, 19.496], [4.54, 5.407, 21.293], [0.772, 0.207, 23.253], [6.948, 1.563, 15.49], [2.031, 2.05, 21.618], [4.764, 3.692, 24.84], [8.482, 2.09, 19.944], [3.879, 8.766, 18.849], [6.053, 1.946, 25.214], [7.6, 0.146, 19.876], [0.768, 3.694, 23.263], [10.013, 7.197, 24.835], [8.331, 5.437, 19.806], [0.842, 3.58, 21.002], [3.613, 1.94, 25.269], [5.124, 1.823, 17.407], [10.43, 9.284, 20.51], [0.804, 8.949, 25.197], [8.886, 9.157, 18.159], [2.181, 8.945, 23.73], [0.771, 7.193, 23.252], [3.297, 0.197, 23.444], [3.614, 8.942, 25.255], [2.506, 9.068, 17.31], [1.275, 0.207, 21.139], [5.695, 3.68, 21.081], [9.751, 0.163, 13.806], [8.863, 5.452, 25.268], [10.016, 0.198, 24.837], [6.024, 0.204, 23.255], [2.177, 1.944, 23.743], [1.788, 5.432, 21.465], [6.052, 8.945, 25.202], [2.526, 0.032, 19.611], [7.429, 5.446, 23.739], [3.915, 1.738, 19.035], [8.544, 3.697, 23.46], [7.251, 2.034, 21.608], [3.614, 5.447, 25.265], [5.733, 7.087, 21.058], [7.431, 8.949, 23.738], [9.608, 6.87, 20.527], [7.067, 3.735, 19.469], [8.554, 8.718, 20.055], [4.803, 1.794, 21.015], [4.762, 7.191, 24.829], [2.176, 5.441, 23.742], [8.866, 8.948, 25.266], [3.162, 5.46, 19.584], [0.803, 5.449, 25.214], [7.429, 1.948, 23.745], [7.222, 7.182, 19.566], [1.43, 4.185, 19.234], [7.254, 8.869, 21.649], [4.602, 6.893, 19.282], [4.763, 8.866, 20.972], [10.452, 1.527, 20.136], [4.256, 3.707, 19.464], [2.084, 8.932, 21.726], [8.865, 1.947, 25.273], [6.052, 5.446, 25.206], [0.805, 1.944, 25.216], [3.293, 3.693, 23.457], [7.217, 3.416, 16.744], [7.737, 6.528, 14.99], [1.972, 7.901, 15.397], [5.296, 8.682, 17.328], [1.927, -0.439, 14.443], [3.765, 4.139, 13.299], [9.096, 5.469, 17.946], [6.836, 0.037, 17.445], [0.732, 0.083, 17.883], [4.898, 9.966, 14.273], [5.533, 5.232, 16.555], [2.403, 1.793, 17.7], [2.863, 5.475, 17.389], [5.802, 7.57, 15.496], [3.507, 1.355, 15.802], [3.537, 3.717, 15.492], [7.525, 0.123, 13.978], [9.197, 3.848, 15.594], [7.467, 9.15, 15.659], [5.076, 0.004, 19.15], [9.424, 3.888, 20.638], [11.087, 1.269, 15.937], [9.037, 7.576, 16.554], [8.423, 1.897, 18.001], [9.297, 7.083, 10.483], [9.173, 5.309, 13.96], [10.781, 6.292, 15.628], [10.918, 4.386, 17.012], [7.12, 5.41, 21.56], [5.763, 4.55, 12.477]]}, "notes_on_the_results": {"known_limit": "Where our DFT code holds a lanthanide's 4f shell in the core, it uses pslibrary's PAW files with an added f projector. That projector was set by agreement with VASP, so a repeat in VASP isn't wholly independent. "}, "run_times": ["melt and quench of 2 cells with the learned potential PET-MAD, 64 runs (174 atoms): 3,325 to 5,804 s each on 4 vCPUs (AMD EPYC, Intel Xeon).", "r²SCAN relaxation in our DFT code, 128 runs (174 atoms): 193 to 1,130 s each on 16 vCPUs (AMD EPYC, Intel Xeon).", "HSE06 single point in our DFT code, 4 runs (174 atoms): 570 to 1,102 s each on 16 vCPUs (AMD EPYC, Intel Xeon)."]}